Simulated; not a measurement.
{"formula": "NaSbO3", "space_group": "Pnma", "property": "lattice thermal conductivity", "of": {"temperature_K": 300}, "method": {"name": "the phonons' Boltzmann equation with three-phonon, four-phonon and isotope scattering, and wave-like tunnelling between branches, on forces from r²SCAN", "program": "The DFT code, phono3py 4.13 and FourPhonon 1.3, with our own scripts for the force constants", "known_error": "In our test of r²SCAN near 300 K on 44 crystals that are bonded in three dimensions, it lay typically 13% above single crystals' measured values and 50% above polycrystals', and one in ten was off by a factor of 2."}, "notes": ["The conductivity is a mean over directions, for the perfect lattice as it is at 0 K, whether or not that survives to this temperature.", "The force constants were fitted to the forces in 70 randomly displaced supercells, with Born charges found by perturbation theory with r²SCAN.", "The strongest bonds set the cubic forces' share, which says little of a loosely held atom.", "The carriers' medians are weighted by the heat that each mode carries, and that of the free path needn't be the product of the other two. These medians follow whichever modes still carry the heat, so more scattering can raise them.", "Branches are counted from the lowest at each wavevector.", "The phonons' mesh has 405 wavevectors, and a listed mode's share of the heat is that of all its equivalent wavevectors together. The modes nearest Γ also stand for the longer waves that the mesh misses, so their shares, and those of the lowest frequencies, depend on the mesh.", "Tunnelling between branches is in the conductivity, and is left out of the shares of the heat and of the medians.", "An element's sites are numbered in the order in which the structure lists them.", "Wavevectors q are in the reciprocal axes of the conventional cell.", "The values leave out spin–orbit coupling.", "The remaining notes are on the crystal's structure and ground state.", "A real form can lie above another if it is made at high pressure or temperature. DFT can also misrank two forms, as r²SCAN puts rutile above anatase, and hcp Co above bcc.", "The gap in r²SCAN is typically 20 to 30% too narrow, by our tests."], "caution": "The crystal's structure or ground state is in some doubt; see the notes after the results.", "values": {"conductivity_W_per_m_K": 8.3, "conductivity_by_axis_W_per_m_K": {"a": 8.0, "b": 8.1, "c": 8.9}, "isotopically_pure_conductivity_W_per_m_K": 8.4, "conductivity_in_100_nm_grains_W_per_m_K": 6.0, "conductivity_by_axis_within_one_100_nm_grain_W_per_m_K": {"a": 5.9, "b": 6.0, "c": 6.3}, "frequency_below_which_heat_is_carried_in_100_nm_grains_cm-1": {"50%": 107, "90%": 298}, "percent_of_heat_by_the_lowest_three_branches_in_100_nm_grains": 61, "lattice_thermal_diffusivity_mm2_per_s": 2.9, "isochoric_heat_capacity_MJ_per_m3_K": 2.84, "heat_carriers": {"median_free_path_nm": 28, "median_speed_km_per_s": 3.6, "median_lifetime_ps": 7.7, "percent_of_heat_capacity_that_carries_half_the_heat": 1.2}, "frequency_below_which_heat_is_carried_cm-1": {"50%": 89, "90%": 266}, "percent_of_heat_by_frequency_cm-1": {"0 to 50": 24, "50 to 100": 34, "100 to 150": 21, "150 to 200": 6, "200 to 250": 4, "250 to 300": 5, "300 to 350": 2, "350 to 400": 1, "over 400": 4}, "percent_of_heat_by_branch": {"1": 28, "2": 21, "3": 22, "4": 4, "5": 2, "6": 1, "7 to 60": 22}, "modes_that_carry_the_most_heat": [{"branch": 3, "at": "q = (0, 0, 1/9)", "equivalent_wavevectors": 2, "frequency_cm-1": 47, "speed_km_per_s": 6.7, "lifetime_ps": 30, "percent_of_heat": 2.6}, {"branch": 1, "at": "q = (0, 0, 1/9)", "equivalent_wavevectors": 2, "frequency_cm-1": 27, "speed_km_per_s": 3.9, "lifetime_ps": 76, "percent_of_heat": 2.2}, {"branch": 3, "at": "q = (1/9, 1/5, 1/9)", "equivalent_wavevectors": 8, "frequency_cm-1": 89, "speed_km_per_s": 6.3, "lifetime_ps": 8.2, "percent_of_heat": 2.2}, {"branch": 3, "at": "q = (1/9, 1/5, 0)", "equivalent_wavevectors": 4, "frequency_cm-1": 78, "speed_km_per_s": 6.7, "lifetime_ps": 12, "percent_of_heat": 2.1}, {"branch": 1, "at": "q = (0, 1/5, 0)", "equivalent_wavevectors": 2, "frequency_cm-1": 34, "speed_km_per_s": 3.8, "lifetime_ps": 56, "percent_of_heat": 2.1}, {"branch": 3, "at": "q = (1/9, 0, 0)", "equivalent_wavevectors": 2, "frequency_cm-1": 49, "speed_km_per_s": 7.0, "lifetime_ps": 22, "percent_of_heat": 2.0}, {"branch": 1, "at": "q = (1/9, 1/5, 1/9)", "equivalent_wavevectors": 8, "frequency_cm-1": 50, "speed_km_per_s": 3.7, "lifetime_ps": 22, "percent_of_heat": 2.0}, {"branch": 1, "at": "q = (1/9, 0, 1/9)", "equivalent_wavevectors": 4, "frequency_cm-1": 36, "speed_km_per_s": 3.6, "lifetime_ps": 43, "percent_of_heat": 1.9}], "heat_capacity_weighted_anharmonic_linewidth_percent_of_frequency": 1.5, "cubic_forces_at_classical_thermal_displacements_percent_of_harmonic": 15, "four_phonon_percent_of_heat_carrying_phonons_scattering": 12, "tunnelling_percent_of_conductivity": 7}, "structure": {"cell": {"a": 5.462, "b": 7.677, "c": 5.388}, "sites": [["Na", "4c", 0.04, 0.25, 0.4912], ["Sb", "4a", 0, 0, 0], ["O", "4c", 0.4765, 0.25, 0.5882], ["O", "8d", 0.2052, 0.5454, 0.7027]], "relaxed_in": "r²SCAN", "starting_structure": "a measured one from the Crystallography Open Database"}, "ground_state": {"method": "r²SCAN", "program": "dft", "energy_above_hull_meV_per_atom": 49, "magnetic_order": "none"}, "notes_on_the_results": {"notes": ["The conductivity would be 16% higher without four-phonon scattering, and unchanged in the relaxation-time approximation.", "Our own correction for the longest sound waves, which phono3py's mesh samples poorly, gives 12% of the conductivity.", "The grains' walls are taken to scatter every phonon. The conductivity in grains includes 0.56 W/(m K) of tunnelling, which was calculated again with the walls' scattering added to the modes' widths. The values by axis within one grain include tunnelling.", "Tunnelling isn't calculated again for the mean values without four-phonon scattering and with one isotope of each element, but is held at 0.55 W/(m K).", "By the fitted force constants, the lowest optical mode at Γ is 110 cm⁻¹, moving the atoms mostly along c, with 70% of its kinetic energy on Sb and 25% on O (24% on O2); and the lowest mode of the waves that double the cell, at q = (0, 1/2, 0), is 78 cm⁻¹, moving the atoms mostly along c, with 67% of its kinetic energy on Sb and 24% on O (19% on O2). A mode can be low because its atoms are heavy, so these shares needn't show which atom is held most loosely.", "A separate calculation of its harmonic spectrum, by frozen waves, found no imaginary mode at its own wavevectors.", "The remaining notes are on the crystal's structure and ground state.", "The crystal lies 49 meV per atom above another structure of this formula, a measured one (COD 9005220) in space group R-3."]}, "run_times": {"this_property": ["Drawing of randomly displaced supercells: 3 s on 4 vCPUs (AMD EPYC).", "r²SCAN single point, 70 runs: from 5 s (80 atoms, 4 k-points) to 29 s (80 atoms, 2×2×2 k-mesh) on 16 vCPUs, summing to 18 min.", "r²SCAN single point, 4 runs (60 atoms, 6 k-points): 22 to 26 s each on 4 vCPUs (Intel Xeon), summing to 96 s.", "r²SCAN DFPT permittivity and Born charges with their ground state (20 atoms, 72 k-points, further k-points of its own for the field's response): 48 s on 4 vCPUs (Intel Xeon 6975P-C).", "phono3py and FourPhonon, phonon Boltzmann transport with three-phonon scattering and randomly sampled four-phonon processes, after a fit of force constants to given forces (20 atoms, 405 three-phonon q-points): 4.0 min on 16 vCPUs (AMD EPYC).", "Together these used 6.0 vCPU-hours."]}}